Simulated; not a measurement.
{"formula": "Ba2MnTiO6", "space_group": "Fm-3m", "property": "magnetic ground state among collinear orders", "method": {"name": "r²SCAN+U (U = 1.7 eV on Mn and 1.4 eV on Ti)", "program": "dft", "known_error": "On oxides and halides with a U in our tests, it told rightly whether a magnet has a net moment or is an antiferromagnet in 158 of 184, missed measured ordered moments by 0.3 μB on average, and gave an order to 10 of 11 that really have none. Its competing phases and elements may have used any of our builds. Put on one zero, their energies agreed within 0.13 meV per atom in nine of ten, but about one magnetic run in fifty ended in another state."}, "notes": ["The moments are spins alone, and a site's is that within a sphere whose radius is about 0.4 of its atom's shortest bond.", "In our tests on oxides, the gap in r²SCAN with a U missed measured ones by 0.5 eV on average, and was about as often too wide as too narrow."], "caution": "Some of these results are doubtful; see the notes after them.", "structure": {"cell": {"a": 7.899}, "sites": [["Ba", "8c", 0.25, 0.25, 0.25], ["Mn", "4a", 0, 0, 0], ["Ti", "4b", 0.5, 0.5, 0.5], ["O", "24e", 0.2471, 0, 0]], "relaxed_in": "r²SCAN+U (U = 1.7 eV on Mn and 1.4 eV on Ti)", "starting_structure": "a calculated one from the Alexandria database"}, "values": {"magnetic_order": "antiferromagnetic", "kind_of_order_is_decided_in_this_method": true, "net_moment_μB_per_formula_unit": 0.0, "site_moments_μB": {"Mn": [2.64, -2.64]}, "list_of_orders": [{"order": "the ground state's order (spins opposed in half of the Mn–Mn pairs at 5.59 Å)", "energy_meV_per_magnetic_atom": -15.3}, {"order": "spins opposed in 2/3 of the Mn–Mn pairs at 5.59 Å", "energy_meV_per_magnetic_atom": -13.7}, {"order": "parallel spins", "energy_meV_per_magnetic_atom": 0}, {"order": "no moments", "energy_meV_per_magnetic_atom": 2949}]}, "ground_state": {"method": "r²SCAN+U", "program": "dft", "energy_above_hull_meV_per_atom": 64}, "notes_on_the_results": {"notes": ["By their coarse meshes of k-points, the list's energies can be several meV off.", "The crystal lies 64 meV per atom above another structure of this formula, one from our own calculations in space group R3m.", "Spins are opposed in half of the Mn–Mn pairs at 5.59 Å and in all at 7.90 Å. The spins form alternating (111) layers, 4.6 Å apart.", "This is the lowest state found from four collinear starts. The list's distances and energies, per Mn, are from rougher runs with fewer k-points, on the structure relaxed from parallel spins. With the full k-points, and relaxed only where that promised a gain, this state lies 14.2 meV per Mn below parallel spins. Relaxing this order promised next to no gain, so its structure is the one to which the parallel start relaxed. In rougher runs, whose k-points may differ, another magnetic order lies only 1.7 meV per Mn above the one that is given, and has a gap in r²SCAN+U that is about 0.5 eV narrower. In the list, the state at +2949 is a metal."]}}